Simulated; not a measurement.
{"formula": "BaMg4Pd", "space_group": "Pmma", "property": "relaxed structure and formation energy", "method": {"name": "r²SCAN", "program": "dft", "known_error": "On alloys and other crystals with few anions or none in our tests, it missed measured formation enthalpies by 0.05 eV per atom and volumes by 1.5% on average. Its competing phases and elements may have used any of our builds. Put on one zero, their energies agreed within 0.13 meV per atom in nine of ten, but about one magnetic run in fifty ended in another state."}, "notes": ["A learned potential took the relaxation's first steps, and DFT finished it. No distortion of lower symmetry was looked for, except any that an order of spins or orbitals brings, so the crystal may be unstable against one.", "The hull is built from a list of measured and predicted phases of these elements, in the same method. Most of those were relaxed by a learned potential and then loosely by DFT, which in a few left the potential's cell as it was.", "In our tests the cohesive energies of 22 transition metals missed by 0.4 eV per atom on average, and a compound carries its elements' errors in proportion.", "The states at the Fermi level are averaged over about 0.1 eV.", "A label such as Mg1 counts that element's sites, in the structure's order.", "The formation energy is relative to bcc Ba, hcp Mg and fcc Pd (ferromagnetic in r²SCAN, unlike the real metal; the moments lower that metal by about 10 meV per Pd atom).", "Our list of phases has no other structure of this formula, so none was compared."], "structure": {"cell": {"a": 8.935, "b": 4.39, "c": 8.117}, "sites": [["Ba", "2e", 0.25, 0, 0.4144], ["Mg", "2a", 0, 0, 0], ["Mg", "2f", 0.25, 0.5, 0.0413], ["Mg", "4j", 0.0694, 0.5, 0.7308], ["Pd", "2e", 0.25, 0, 0.8203]], "relaxed_in": "r²SCAN", "before_relaxation": {"source": "a calculated one from the Open Quantum Materials Database", "space_group": "Pmma", "cell": {"a": 8.987, "b": 4.345, "c": 8.115}, "sites": [["Ba", "2e", 0.25, 0, 0.4078], ["Mg", "2a", 0, 0, 0], ["Mg", "2f", 0.25, 0.5, 0.0402], ["Mg", "4j", 0.0687, 0.5, 0.7226], ["Pd", "2e", 0.25, 0, 0.8197]]}}, "values": {"formation_energy_eV_per_atom": -0.31, "energy_above_hull_meV_per_atom": 4, "cohesive_energy_eV_per_atom": 2.47, "band_gap_eV": 0.0, "states_at_fermi_level_per_eV_per_atom": 0.55, "unenhanced_sommerfeld_coefficient_mJ_per_K2_per_mol_of_atoms": 1.3, "density_g_per_cm3": 3.56, "volume_Å3_per_atom": 26.53, "magnetic_order": "none", "dimensions_of_bonding": 3, "is_polar": false, "nearest_neighbours_Å": {"Mg–Pd": 2.67, "Ba–Pd": 3.29}, "neighbours": {"Ba": "1 Pd at 3.29 Å and 12 Mg (6 at 3.74, 4 at 3.79 and 2 at 4.04 Å)", "Mg1": "2 Pd at 2.67 Å (180° apart), 8 Mg (4 at 3.15 and 4 at 3.16 Å) and 2 Ba at 4.04 Å", "Mg2": "2 Pd at 2.83 Å, 8 Mg (2 at 2.99, 4 at 3.15 and 2 at 3.40 Å) and 2 Ba at 3.74 Å [distorted cuboctahedron]", "Mg3": "2 Pd at 2.82 Å, 5 Mg at 2.99 to 3.40 Å and 4 Ba (2 at 3.74 and 2 at 3.79 Å)", "Pd": "8 Mg (2 at 2.67, 4 at 2.82 and 2 at 2.83 Å) and 1 Ba at 3.29 Å"}, "lowest_mixture_of_other_formulas": [{"formula": "Mg5Pd2", "space_group": "P6_3/mmc", "share_of_atoms": 0.467, "formation_energy_eV_per_atom": -0.468, "structure_is_from": "the Materials Project"}, {"formula": "BaMg2", "space_group": "P6_3/mmc", "share_of_atoms": 0.4, "formation_energy_eV_per_atom": -0.097, "structure_is_from": "the Materials Project"}, {"formula": "BaMg2Pd", "space_group": "Cmcm", "share_of_atoms": 0.133, "formation_energy_eV_per_atom": -0.43, "structure_is_by_analogy": true}], "energy_above_that_mixture_meV_per_atom": 4}, "notes_on_the_results": {"notes": ["The relaxed crystal is itself among the listed phases, one from OQMD.", "No moments survive from a start with parallel spins. The first, coarse run had moments, which died in the relaxation."]}, "run_times": {"relaxation_and_ground_state": ["The learned potential PET-MAD, first guess at the structure, which DFT may not use (12 atoms): 21 s on 4 vCPUs (AMD EPYC).", "r²SCAN single point, 3 runs (12 atoms): from 11 s (108 k-points, light settings) to 29 s (36 k-points, spin-polarised) on 4 vCPUs (AMD EPYC), summing to 67 s.", "r²SCAN single point (12 atoms, 300 k-points): 13 s on 16 vCPUs (AMD EPYC).", "r²SCAN relaxation (12 atoms, 126 k-points, spin-polarised, 5 steps): 22 s on 16 vCPUs (AMD EPYC).", "r²SCAN single point with band energies (12 atoms, 160 k-points, bands at 156 k-points): 11 s on 16 vCPUs (AMD EPYC).", "Together these used 18 vCPU-minutes."]}}